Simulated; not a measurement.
{"formula": "BaMn2O(PO4)2", "space_group": "C2", "property": "vacancy", "of": {"defect": "Ba vacancy", "charge": 0}, "method": {"name": "r²SCAN+U (U = 1.7 eV on Mn) supercell, relaxed in a fixed cell", "program": "dft", "known_error": ""}, "notes": ["It is in a ferromagnetic supercell of 84 atoms that repeats every 10.2 Å.", "In the compound the chemical potential of Ba is at most its element's, and wherever it is lower, the vacancy costs less by as much.", "Only the neutral defect was calculated, though in a crystal with a gap a charged one may cost less.", "The remaining notes are on the crystal's structure and ground state.", "In our tests on oxides, the gap in r²SCAN with a U missed measured ones by 0.5 eV on average, and was about as often too wide as too narrow.", "r²SCAN+U can choose the wrong magnetic order, or give one to a crystal that really has none."], "caution": "The crystal's structure or ground state is in some doubt; see the notes after the results.", "values": {"formation_energy_with_its_atom_put_in_its_element_eV": 10.45, "element_as": "bcc Ba (space group Im-3m)", "change_of_net_moment_muB": -2.0}, "structure": {"cell": {"a": 8.942, "b": 4.941, "c": 8.478, "beta": 94.84}, "sites": [["Ba", "2a", 0, 0, 0], ["Mn", "4c", 0.1456, 0.4986, 0.6187], ["P", "4c", 0.1659, 0.4821, 0.2549], ["O", "2b", 0, 0.6779, 0.5], ["O", "4c", 0.0061, 0.4435, 0.7853], ["O", "4c", 0.2126, 0.3465, 0.4185], ["O", "4c", 0.2009, 0.787, 0.2568], ["O", "4c", 0.2527, 0.8309, 0.8671]], "relaxed_in": "r²SCAN+U (U = 1.7 eV on Mn)", "starting_structure": "a calculated one from the Materials Project"}, "ground_state": {"method": "r²SCAN+U", "program": "dft", "energy_above_hull_meV_per_atom": 30, "magnetic_order": "ferromagnetic", "kind_of_order_is_decided_in_this_method": false}, "notes_on_the_results": {"notes": ["Relaxing moves the nearest atoms: 8 O by between 0.05 Å inwards and 0.34 Å outwards. The distances that shorten by 0.4 Å or more, to under 3.6 Å, are 1 Mn–O from 2.78 to 1.98 Å, 1 Mn–O from 2.78 to 2.21 Å, 1 Mn–O from 2.78 to 2.37 Å, 1 O–O from 3.76 to 3.11 Å and 3 O–O from 3.77 to 3.25 Å.", "The crystal's gap in r²SCAN+U is 1.77 eV, and the vacancy leaves 1.0 empty states in it, about 1.1 eV above the valence band, and 1.0 holes in the valence band or near it. Further empty levels lie down to about 0.1 eV under the conduction band.", "If Ba's charge in the crystal is +2, as was assumed, its vacancy leaves two holes. A U can hold them on single atoms, so relaxations were started with them on chosen atoms, and with none chosen. In the lowest, they go partly to 1 Mn at 4.4 Å from the empty site. The moment within that atom's sphere is 2.7 μB, against 3.3 in the crystal. Every start ended in that state. No start put a lone hole on a single anion. Other placements may be lower.", "A learned potential (PET-OMat) gave DFT its first guess, and found no other low minimum by pushing the atoms around this vacancy. Two further starting structures for DFT had a new bond between two of the vacancy's anions. Those gave no clearly lower form. Also relaxed: the same site from a starting structure with bonded anions, 1.96 eV higher (its largest move is O's 1.00 Å and its shortest new contact is O–O at 1.54 Å).", "The remaining notes are on the crystal's structure and ground state.", "The magnetic order is undecided, since the lowest states are too close to rank with confidence."]}, "run_times": {"this_property": ["The learned potential PET-OMat, relaxations of a supercell with a vacancy (83 atoms, 1 defect position): 2.4 min on 16 vCPUs (AMD EPYC).", "r²SCAN+U relaxation in a fixed cell, 10 runs (8 k-points, spin-polarised): from 2.0 min (84 atoms, 7 steps) to 3.6 min (83 atoms, 12 steps) on 16 vCPUs (AMD EPYC), summing to 28 min.", "r²SCAN+U single point (14 atoms, 48 k-points, spin-polarised): 35 s on 4 vCPUs (AMD EPYC).", "r²SCAN+U single point, 2 runs (spin-polarised): 23 s (14 atoms, 108 k-points) and 1.9 min (83 atoms, 18 k-points) on 16 vCPUs (AMD EPYC).", "Together these used 8.7 vCPU-hours.", "Its runs, timed or not, include those on the perfect crystal, but not any shared ones behind its element's energy."]}}